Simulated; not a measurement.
{"formula": "Ba4Fe3O10", "space_group": "Cmce", "property": "magnetocrystalline anisotropy and orbital moments", "method": {"name": "r²SCAN with spin–orbit coupling, by second variation with a local stand-in for r²SCAN's exchange–correlation kernel in the spins' response", "program": "dft", "known_error": "On insulators with first-row d³ or high-spin d⁵ ions in our tests, it missed the measured anisotropy by up to 0.35 meV per magnetic atom."}, "notes": ["These values belong to the calculated collinear order, which may well not be the real one, and another order would have others.", "The finest k-mesh has 768 points, with 258 empty bands and a smearing of 0.1 eV.", "The remaining notes are on the crystal's structure and ground state.", "In our tests on oxides, the gap in r²SCAN with a U missed measured ones by 0.5 eV on average, and was about as often too wide as too narrow.", "r²SCAN+U can choose the wrong magnetic order, or give one to a crystal that really has none."], "caution": "Some of these results are doubtful; see the notes after them.", "structure": {"cell": {"a": 5.729, "b": 13.098, "c": 12.891}, "sites": [["Ba", "8f", 0, 0.0355, 0.361], ["Ba", "8f", 0, 0.2422, 0.1074], ["Fe", "4a", 0, 0, 0], ["Fe", "8f", 0, 0.1262, 0.8469], ["O", "8e", 0.25, 0.3774, 0.25], ["O", "8f", 0, 0.0287, 0.1467], ["O", "8f", 0, 0.2356, 0.3551], ["O", "16g", 0.22, 0.1017, 0.9685]], "relaxed_in": "r²SCAN+U (U = 2.5 eV on Fe)", "starting_structure": "a guess, made by putting other elements into another crystal's structure, and relaxing or resizing it with learned potentials"}, "values": {"anisotropy_constant_MJ_per_m3": null}, "ground_state": {"method": "r²SCAN+U", "program": "dft", "energy_above_hull_meV_per_atom": 13, "magnetic_order": "ferrimagnetic", "kind_of_order_is_decided_in_this_method": false}, "notes_on_the_results": {"notes": ["None of the figures below is given as a value, since r²SCAN loses the gap that the crystal has in its ground state.", "Spin–orbit coupling is added to the collinear state by second variation. In r²SCAN the spin moments within atomic spheres are Fe1 −1.80, Fe2 3.15, O1 0.14, O3 0.16, O4 0.04 μB. This calculation leaves out the U, so its moments and gap differ from the ground state's. The net spin moment gives μ₀M = 0.29 T.", "The easiest direction comes out as c. Spins along a cost 0.049 meV per magnetic atom more, and along b, the hardest, 0.110. The barrier between the first two is K = 0.098 MJ/m³, to within about 0.008 from the k-points and their smearing.", "Orbital moments within atomic spheres, in second variation, with the spins along c and then along a, and positive where parallel to the atom's spin: Fe1 0.036 and 0.018; Fe2 0.007 and 0.008; O3 0.004 and 0.004 μB.", "In the calculated order, spins are opposed in all of the Fe1–Fe2 pairs at 2.57 Å. An element's sites are numbered as they come in the structure. The real crystal's pattern can be another.", "The remaining notes are on the crystal's structure and ground state.", "The magnetic order is undecided, since the lowest states are too close to rank with confidence."]}, "run_times": {"this_property": ["r²SCAN single point with force-theorem magnetic anisotropy, 3 runs (34 atoms, spin-polarised): from 2.6 min (40 k-points) to 21 min (96 k-points, 768-point k-mesh for the non-self-consistent bands) on 16 vCPUs (Intel Xeon), summing to 33 min.", "pymatgen, Ewald sums of magnetic dipoles: 1 s on 4 vCPUs (Intel Xeon).", "Together these used 8.7 vCPU-hours."]}}